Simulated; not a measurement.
{"material": "amorphous Ca₀.₅Ti₀.₅O₁.₀₉N₀.₂₇ on 4H-SiC", "family": "amorphous insulators on GaN and silicon carbide", "design": {"channel": "4H-SiC", "host": "Ti", "guest": "Ca", "share": 0.5, "nitrogen": 0.2}, "what": "one cell of amorphous Ca₀.₅Ti₀.₅O₁.₀₉N₀.₂₇", "formula": "Ca23Ti23N12O51", "method": "Quenched from the melt with the learned potential PET-MAD, which also gave the vibrations, and relaxed with its cell in r²SCAN (our DFT code). The gap with vibrations is from one snapshot, so its difference from the gap at rest is noisy. A gap is at Γ. It passes over one filled level for every 20 anions, and up to as many empty ones that are spread over fewer than ten atoms. The optical permittivity is from r²SCAN in VASP.", "check_against_measurements": {"summary": "Barriers for holes were compared with 18 photoemission values from three groups, mostly of simple oxides on GaN. A change of insulator within one group's values was 0.63 eV off, against 1.03 eV for predicting no change, but among the metal oxides alone it was hardly better than predicting no change. Barriers for electrons failed the same check (1.6 eV off, no better than no change), and oxynitrides, the interface's own dipole and the other properties are unchecked.", "properties": {"barrier for holes": {"bar": "missed, with an error in a change of 0.63 eV, where 0.5 was allowed and predicting no change gives 1.03", "least_change_taken_as_resolved": "0.65 eV"}}, "failed": {"barrier for electrons": "an error in a change of 1.63 eV, against a bar of 0.50 and 1.60 for predicting no change"}}, "known_limit": "Against 12 measured cases on GaN and SiC, ten of this method's conduction edges were within about 0.8 eV, as often high as low. MgO's was about 3 eV too low, and that of an oxide of Al and Ti 1.5 eV too high. So a change in the barrier for electrons between insulators was no better than predicting none.", "caveats": ["By our own rule, a cell is partly crystallised if its cations' strongest Bragg peak is over half a perfect crystal's. Glassy ones have 0.15 to 0.4 of it, and some lie between.", "The hybrid's gaps of these glasses can miss those of real films by about 2 eV either way. Silica's is 9.9 eV against a measured 8.9 (Afanas'ev and Stesmans, 2000), and MgO's barriers on GaN are 2.3 eV for holes and 0.1 for electrons, against a measured 1.2 and 2.8 (Supardan and colleagues, 2019)."], "quench_ps": 13.8, "partly_crystallised": false, "density_g_cm3": 3.16, "optical_permittivity_zz": 4.074, "gap_ev": {"r2scan": 2.92, "hse06": 3.886, "dielectric_dependent_pbe0": 4.605, "dielectric_dependent_pbe0_with_vibrations": 4.654}, "cations": {"Ca": {"anions_around": 5.913, "median_bond_angstrom": 2.38}, "Ti": {"anions_around": 4.739, "median_bond_angstrom": 1.897}}, "largest_force_left_ev_angstrom": 0.04, "structure_from_learned_potential": {"lattice_angstrom": [[11.684, 0.0, 0.0], [0.0, 11.684, 0.0], [0.0, 0.0, 11.684]], "sites_fractional": [["Ti", 0.3812, 0.5926, 0.7061], ["Ca", 0.4252, 0.7718, 0.5064], ["Ti", 0.8438, 0.999, 0.3794], ["O", 0.8355, 0.7043, 0.4244], ["Ca", 0.9148, 0.7279, 0.2057], ["O", 0.5055, 0.1311, 0.3578], ["Ca", 0.8118, 0.3916, 0.6072], ["O", 0.8892, 0.0048, 0.5286], ["O", 0.5699, 0.7361, 0.1433], ["N", 0.7171, 0.1374, 0.0741], ["O", 0.1902, 0.4289, 0.4346], ["Ti", 0.7505, 0.9878, 0.1333], ["O", 0.9997, 0.5038, 0.5467], ["O", 0.8944, 0.9485, 0.852], ["O", 0.9719, 0.7686, 0.0299], ["O", 0.3351, 0.9316, 0.8072], ["Ti", 0.0549, 0.362, 0.5018], ["O", 0.5546, 0.8527, 0.8803], ["Ca", 0.7451, 0.7727, 0.8538], ["Ti", 0.0734, 0.3231, 0.7928], ["Ca", 0.5191, 0.1365, 0.1599], ["Ca", 0.9404, 0.8881, 0.6745], ["N", 0.5115, 0.5, 0.1008], ["Ti", 0.0326, 0.3382, 0.0826], ["O", 0.1823, 0.9275, 0.2327], ["N", 0.6967, 0.448, 0.4633], ["O", 0.7156, 0.8854, 0.0234], ["Ca", 0.1278, 0.6454, 0.4619], ["Ca", 0.6568, 0.2604, 0.4087], ["O", 0.3903, 0.4712, 0.8293], ["N", 0.9925, 0.0534, 0.3152], ["Ti", 0.746, 0.6917, 0.5489], ["N", 0.4092, 0.8846, 0.3285], ["O", 0.9215, 0.0125, 0.0922], ["Ti", 0.5655, 0.5213, 0.4814], ["O", 0.9962, 0.4761, 0.0297], ["Ti", 0.7516, 0.28, 0.1341], ["O", 0.8262, 0.8934, 0.2546], ["Ca", 0.3546, 0.5714, 0.9935], ["O", 0.452, 0.7348, 0.7048], ["Ca", 0.8433, 0.4776, 0.9021], ["Ti", 0.354, 0.3281, 0.7593], ["O", 0.7322, 0.3812, 0.0249], ["O", 0.4629, 0.996, 0.0377], ["O", 0.0403, 0.48, 0.7822], ["N", 0.2165, 0.2704, 0.8181], ["Ti", 0.6285, 0.2239, 0.7291], ["Ca", 0.4987, 0.0438, 0.8583], ["O", 0.6859, 0.9449, 0.418], ["O", 0.9943, 0.2676, 0.9216], ["O", 0.0399, 0.278, 0.638], ["O", 0.6792, 0.6016, 0.9431], ["Ca", 0.0768, 0.6316, 0.9361], ["Ti", 0.2662, 0.9421, 0.3711], ["O", 0.11, 0.9852, 0.6916], ["O", 0.1571, 0.3977, 0.1719], ["O", 0.0462, 0.7224, 0.6369], ["O", 0.7953, 0.1457, 0.3345], ["O", 0.7559, 0.8118, 0.6536], ["N", 0.6011, 0.6801, 0.4791], ["O", 0.6175, 0.1882, 0.5772], ["Ti", 0.9462, 0.2159, 0.3187], ["Ca", 0.4188, 0.1513, 0.5367], ["O", 0.9176, 0.6619, 0.8255], ["O", 0.2841, 0.6809, 0.8295], ["Ca", 0.3066, 0.7778, 0.1782], ["Ti", 0.4879, 0.4015, 0.2254], ["Ca", 0.8221, 0.144, 0.8956], ["N", 0.912, 0.3037, 0.1845], ["O", 0.7558, 0.6079, 0.2007], ["O", 0.6238, 0.3131, 0.226], ["O", 0.4036, 0.7682, 0.007], ["O", 0.8126, 0.5802, 0.6493], ["O", 0.0255, 0.5939, 0.2874], ["Ca", 0.6767, 0.9856, 0.6062], ["Ti", 0.071, 0.0334, 0.1734], ["Ca", 0.0812, 0.0848, 0.5281], ["Ti", 0.9666, 0.6007, 0.6903], ["O", 0.9065, 0.3306, 0.4357], ["N", 0.7335, 0.3278, 0.7807], ["O", 0.3289, 0.3206, 0.5979], ["Ti", 0.5321, 0.9807, 0.3784], ["N", 0.2898, 0.5972, 0.5802], ["O", 0.2247, 0.8394, 0.4817], ["O", 0.0865, 0.2385, 0.4006], ["O", 0.1972, 0.6316, 0.0858], ["O", 0.1155, 0.9701, 0.9992], ["Ca", 0.8491, 0.5084, 0.349], ["Ca", 0.58, 0.4149, 0.9051], ["Ca", 0.6725, 0.7702, 0.3084], ["Ti", 0.1578, 0.5535, 0.2162], ["N", 0.4453, 0.4467, 0.384], ["O", 0.1158, 0.176, 0.1492], ["O", 0.4909, 0.9677, 0.5339], ["O", 0.396, 0.2904, 0.1792], ["N", 0.478, 0.2397, 0.7981], ["O", 0.2567, 0.6283, 0.3039], ["Ca", 0.2386, 0.259, 0.2864], ["Ca", 0.2096, 0.8254, 0.6734], ["O", 0.6087, 0.9605, 0.2048], ["O", 0.263, 0.0861, 0.4306], ["Ca", 0.189, 0.0621, 0.8468], ["Ti", 0.6382, 0.6007, 0.0949], ["Ti", 0.5457, 0.866, 0.0465], ["Ti", 0.3325, 0.4544, 0.5049], ["Ti", 0.9735, 0.9135, 0.9803], ["Ti", 0.4012, 0.7999, 0.8488], ["O", 0.4831, 0.4936, 0.6206], ["O", 0.6734, 0.0819, 0.783]]}, "structure_after_r2scan": {"lattice_angstrom": [[11.759, -0.093, -0.132], [-0.093, 11.438, -0.045], [-0.132, -0.045, 11.75]], "sites_fractional": [["Ti", 0.3787, 0.5921, 0.7044], ["Ca", 0.4292, 0.7808, 0.513], ["Ti", 0.8538, 0.9793, 0.378], ["O", 0.8272, 0.6981, 0.4389], ["Ca", 0.9036, 0.7148, 0.1802], ["O", 0.5268, 0.1364, 0.361], ["Ca", 0.8076, 0.3775, 0.6105], ["O", 0.8973, 0.9912, 0.5289], ["O", 0.5749, 0.7335, 0.1443], ["N", 0.7154, 0.1435, 0.0736], ["O", 0.1777, 0.4275, 0.436], ["Ti", 0.753, 0.9949, 0.1409], ["O", 0.9874, 0.5013, 0.5373], ["O", 0.8925, 0.9636, 0.8515], ["O", 0.9695, 0.7751, 0.0198], ["O", 0.3352, 0.9297, 0.8113], ["Ti", 0.0425, 0.3543, 0.5039], ["O", 0.5562, 0.8509, 0.8816], ["Ca", 0.7435, 0.7819, 0.8549], ["Ti", 0.0675, 0.3265, 0.7966], ["Ca", 0.5195, 0.1341, 0.1636], ["Ca", 0.9425, 0.8779, 0.6832], ["N", 0.5044, 0.4959, 0.0997], ["Ti", 0.0202, 0.3521, 0.0857], ["O", 0.2008, 0.9326, 0.2248], ["N", 0.6934, 0.4507, 0.469], ["O", 0.719, 0.8906, 0.0262], ["Ca", 0.1214, 0.6465, 0.4554], ["Ca", 0.6885, 0.2532, 0.4008], ["O", 0.3905, 0.4675, 0.8263], ["N", 0.0045, 0.0298, 0.3202], ["Ti", 0.7389, 0.6789, 0.5577], ["N", 0.4184, 0.8856, 0.3333], ["O", 0.9221, 0.0132, 0.1001], ["Ti", 0.5579, 0.5143, 0.4817], ["O", 0.9866, 0.4956, 0.0362], ["Ti", 0.7479, 0.292, 0.1327], ["O", 0.8262, 0.8765, 0.2536], ["Ca", 0.3459, 0.5632, 0.9912], ["O", 0.4522, 0.7342, 0.7071], ["Ca", 0.8375, 0.4859, 0.8974], ["Ti", 0.3483, 0.3259, 0.7505], ["O", 0.7258, 0.3962, 0.0257], ["O", 0.4678, 0.9941, 0.0374], ["O", 0.0399, 0.4878, 0.787], ["N", 0.2106, 0.2734, 0.8164], ["Ti", 0.6306, 0.2227, 0.7272], ["Ca", 0.4994, 0.0422, 0.857], ["O", 0.6939, 0.9388, 0.4199], ["O", 0.9885, 0.28, 0.9285], ["O", 0.0197, 0.2836, 0.6461], ["O", 0.6801, 0.6083, 0.9446], ["Ca", 0.0776, 0.6427, 0.9312], ["Ti", 0.2776, 0.9494, 0.367], ["O", 0.1122, 0.9772, 0.6948], ["O", 0.1541, 0.4042, 0.1683], ["O", 0.0472, 0.7203, 0.6224], ["O", 0.8084, 0.123, 0.313], ["O", 0.7523, 0.8059, 0.6581], ["N", 0.5924, 0.6765, 0.4845], ["O", 0.6541, 0.2011, 0.5762], ["Ti", 0.958, 0.2024, 0.3063], ["Ca", 0.4344, 0.167, 0.5283], ["O", 0.9289, 0.6887, 0.8098], ["O", 0.283, 0.6763, 0.826], ["Ca", 0.321, 0.7757, 0.1795], ["Ti", 0.4842, 0.3971, 0.227], ["Ca", 0.8175, 0.1501, 0.8981], ["N", 0.9046, 0.3156, 0.1889], ["O", 0.7491, 0.5964, 0.2065], ["O", 0.6241, 0.3163, 0.2284], ["O", 0.4074, 0.7608, 0.007], ["O", 0.812, 0.568, 0.6627], ["O", 0.0208, 0.6043, 0.2822], ["Ca", 0.6938, 0.9867, 0.606], ["Ti", 0.0754, 0.0268, 0.1796], ["Ca", 0.0918, 0.0589, 0.5207], ["Ti", 0.9677, 0.6011, 0.6861], ["O", 0.8996, 0.3157, 0.428], ["N", 0.7301, 0.3287, 0.7904], ["O", 0.3155, 0.3186, 0.5925], ["Ti", 0.5441, 0.9823, 0.3834], ["N", 0.2843, 0.6005, 0.5794], ["O", 0.2263, 0.8565, 0.4822], ["O", 0.0834, 0.227, 0.4099], ["O", 0.1975, 0.6412, 0.0823], ["O", 0.1132, 0.983, 0.0009], ["Ca", 0.8528, 0.5093, 0.3581], ["Ca", 0.576, 0.4161, 0.8998], ["Ca", 0.673, 0.7603, 0.3144], ["Ti", 0.1505, 0.5637, 0.2092], ["N", 0.4329, 0.442, 0.3819], ["O", 0.0878, 0.1842, 0.1794], ["O", 0.505, 0.9785, 0.5374], ["O", 0.3913, 0.2822, 0.1832], ["N", 0.472, 0.2327, 0.7769], ["O", 0.2519, 0.6312, 0.3028], ["Ca", 0.2355, 0.2708, 0.2967], ["Ca", 0.2112, 0.8178, 0.6712], ["O", 0.614, 0.962, 0.2073], ["O", 0.2793, 0.0985, 0.4203], ["Ca", 0.1916, 0.0608, 0.8452], ["Ti", 0.6366, 0.5934, 0.0946], ["Ti", 0.553, 0.8645, 0.0469], ["Ti", 0.3217, 0.4565, 0.5019], ["Ti", 0.9707, 0.9251, 0.9795], ["Ti", 0.4019, 0.7965, 0.8526], ["O", 0.4725, 0.4867, 0.6179], ["O", 0.6719, 0.0797, 0.783]]}, "run_times": ["r²SCAN and HSE06 on the channel's crystal in our DFT code (8 atoms): 8 s on 16 vCPUs (Intel Xeon).", "melt, quench and vibrations of the glass with PET-MAD, 6 runs (109 atoms): 1,620 to 3,304 s each on 4 vCPUs (AMD EPYC).", "r²SCAN relaxation of the glass in our DFT code, 6 runs (109 atoms): 229 to 858 s each on 16 vCPUs (Intel Xeon).", "levels of the glass in our DFT code, once with HSE06 and twice with dielectric-dependent PBE0, 6 runs (109 atoms): 409 to 822 s each on 16 vCPUs (Intel Xeon).", "melt and quench of the insulator on the channel with PET-MAD, 10 runs (283 atoms): 1,119 to 1,711 s each on 16 vCPUs (AMD EPYC).", "r²SCAN relaxation of the stack in our DFT code, 10 runs (379 atoms): 227 to 653 s each on 16 vCPUs (Intel Xeon)."]}